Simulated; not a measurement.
{"formula": "HTeO3", "space_group": "Pna2_1", "property": "relaxed structure and formation energy", "method": {"name": "r²SCAN+rVV10", "program": "our DFT code", "known_error": "On layered crystals in our tests, it missed measured formation enthalpies by 0.08 eV per atom and volumes by 1.9% on average. Its competing phases and elements may have used any of our builds. Put on one zero, their energies agreed within 0.13 meV per atom in nine of ten, but about one magnetic run in fifty ended in another state."}, "notes": ["A learned potential took the relaxation's first steps, and DFT finished it. No distortion of lower symmetry was looked for, except any that an order of spins or orbitals brings, so the crystal may be unstable against one.", "The values with spin–orbit coupling rest on a further run, with no atom moved. All the others leave it out. In our tests on six compounds, our DFT code and VASP differed by 0.01 eV per atom on average in the coupling's effect on the formation energy.", "The hull is built from a list of measured and predicted phases of these elements, in the same method. Most of those were relaxed by a learned potential and then loosely by DFT, which in a few left the potential's cell as it was.", "The formation energy leaves out zero-point energy, which matters with so much hydrogen.", "A label such as H1 counts that element's sites, in the structure's order.", "The relaxed crystal is itself among the listed phases, one from the Materials Project.", "The gap in r²SCAN+rVV10 is typically 20 to 30% too narrow, by our tests."], "structure": {"cell": {"a": 12.017, "b": 8.018, "c": 4.726}, "sites": [["H", "4a", 0.2224, 0.1145, 0], ["H", "4a", 0.2495, 0.385, 0.1966], ["Te", "4a", 0.0603, 0.6404, 0.0437], ["Te", "4a", 0.1104, 0.0343, 0.4099], ["O", "4a", 0.0152, 0.9073, 0.6687], ["O", "4a", 0.0492, 0.546, 0.4057], ["O", "4a", 0.0762, 0.2349, 0.6123], ["O", "4a", 0.1484, 0.838, 0.2204], ["O", "4a", 0.209, 0.1693, 0.1837], ["O", "4a", 0.2323, 0.0048, 0.6764]], "relaxed_in": "r²SCAN+rVV10", "before_relaxation": {"source": "a calculated one from the Materials Project", "space_group": "Pna2_1", "cell": {"a": 12.079, "b": 8.035, "c": 4.749}, "sites": [["H", "4a", 0.2213, 0.112, 0], ["H", "4a", 0.2496, 0.3846, 0.1918], ["Te", "4a", 0.0599, 0.6411, 0.044], ["Te", "4a", 0.1099, 0.0342, 0.4103], ["O", "4a", 0.0155, 0.9092, 0.6708], ["O", "4a", 0.0477, 0.5459, 0.4022], ["O", "4a", 0.0762, 0.2352, 0.6088], ["O", "4a", 0.1465, 0.8374, 0.2231], ["O", "4a", 0.2077, 0.1673, 0.1826], ["O", "4a", 0.2314, 0.0042, 0.6742]]}}, "values": {"formation_energy_eV_per_atom": -1.088, "energy_above_hull_meV_per_atom": 0, "cohesive_energy_eV_per_atom": 3.77, "band_gap_eV": 3.08, "gap_is_direct": false, "least_direct_gap_eV": 3.1, "density_g_per_cm3": 5.15, "volume_Å3_per_atom": 11.38, "magnetic_order": "none", "formation_energy_with_spin_orbit_eV_per_atom": -1.075, "band_gap_with_spin_orbit_eV": 3.08, "least_direct_gap_with_spin_orbit_eV": 3.11, "dimensions_of_bonding": 2, "is_polar": true, "nearest_neighbours_Å": {"H–O": 0.99, "Te–O": 1.87}, "neighbours": {"H1 and H2": "1 O at 0.99 Å, facing 1 O at 1.77 to 1.80 Å (O–H···O 172 to 174°)", "Te1": "4 O at 1.88 to 2.10 Å", "Te2": "6 O at 1.87 to 1.96 Å [TeO₆ octahedron, angles 86 to 96°]", "O1, O2, O3 and O4": "2 Te at 1.87 to 2.10 Å (122 to 135° apart)", "O5 and O6": "1 H at 0.99 Å and 1 Te at 1.93 to 1.95 Å"}, "lowest_mixture_of_other_formulas": [{"formula": "Te4O9", "space_group": "R-3", "share_of_atoms": 0.433, "formation_energy_eV_per_atom": -1.097, "structure_is_from": "the Materials Project"}, {"formula": "H2TeO4", "space_group": "P2_1/c", "share_of_atoms": 0.35, "formation_energy_eV_per_atom": -1.052, "structure_is_from": "the Materials Project"}, {"formula": "H6TeO6", "space_group": "P2_1/c", "share_of_atoms": 0.217, "formation_energy_eV_per_atom": -1.067, "structure_is_from": "the Materials Project"}], "energy_above_that_mixture_meV_per_atom": -13}, "notes_on_the_results": {"notes": ["Through its 4 O, Te1 shares corners with 4 Te (Te–O–Te 122 to 135°). Through its 6 O, Te2 shares corners with 4 Te (Te–O–Te 122 to 135°).", "The strongest bonds, judged by their lengths, form layers, and the shortest contact between those is H–O at 1.80 Å. Between atoms other than H it is O–O at 2.78 Å.", "The formation energy is relative to H₂ molecules, trigonal Te and O₂ molecules.", "Only estimates put some other structures of this formula higher, so one may still be lower. They rest partly on a stored DFT result in our DFT code's r²SCAN+D4, shifted by a fit to the scale of our DFT code's r²SCAN+rVV10, and partly on a structure that a learned potential relaxed, and DFT didn't. Of those with another symmetry than this one, the nearest is in space group Pc, and is estimated to lie about 25 meV per atom higher.", "No moments survive from a start with parallel spins.", "The band gap is indirect, from Γ to a point near k = (0, 0.25, 0). At their nearest, the two edges' k-points lie 0.20 Å⁻¹ apart. The least direct gap lies at Γ. Here k is in the reciprocal axes of the conventional cell."]}, "run_times": {"relaxation_and_ground_state": ["The learned potential PET-MAD, first guess at the structure, which DFT may not use (40 atoms): 19 s on 4 vCPUs (Intel Xeon).", "Our DFT code, r²SCAN+rVV10 single point, 2 runs (40 atoms): 13 s (16 k-points) and 36 s (24 k-points, spin-polarised) on 4 vCPUs.", "Our DFT code, r²SCAN+rVV10 relaxation (40 atoms, 24 k-points, 11 steps): 6 s on one H100 GPU.", "Our DFT code, r²SCAN+rVV10 relaxation (40 atoms, 96 k-points, 2 steps): 31 s on 16 vCPUs (AMD EPYC).", "Our DFT code, r²SCAN+rVV10 single point with band energies, 2 runs (40 atoms, 24 k-points): 28 s (bands at 11 k-points) and 76 s (bands at 44 k-points) on 4 vCPUs.", "Our DFT code, r²SCAN+rVV10+SOC single point with band energies (40 atoms, 16 k-points, bands at 13 k-points): 4 s on one H100 GPU.", "Together these used 20 vCPU-minutes and 10 s of an H100."]}}